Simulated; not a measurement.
{"formula": "Ta6WFe", "space_group": "I4/mmm", "property": "orbital make-up of the electronic states", "method": {"name": "r²SCAN, with Löwdin's projections of the states", "program": "our DFT code", "known_error": "In our tests on 61 crystals, our DFT code and VASP agreed within 0.05 eV on a centre and 1 point on a share nine times in ten, but another choice of orbitals often changes a share by 10 to 60% of itself, and typically moves a centre by 0.1 eV, or by 0.3 for an early metal's d and 0.7 for a metal's p."}, "notes": ["Our DFT code projects the states on free atoms' orbitals, made orthogonal by Löwdin's method, and our own script averages over energy, so counts and shares are approximate.", "A shell's centre is the mean energy of the middle 80% of its filled states, over all its element's atoms, and its marks are the means around their 10% and 90% points. Its count includes its share of the bonds, so a formally empty shell has one too.", "Energies are from the Fermi level, and states are counted down to −12 eV, or −17 for Ta 5d and W 5d. A shell may have gaps between its marks, so its centre is a mean and needn't be a level. Weight in a distant band can pull a mark far out, and the centre too.", "Densities of states are of both spins, and are converged to about 5%, except beside narrow peaks and in dips. Those at the Fermi level are averaged over about 0.1 eV, so beside a steep edge they take in its tail.", "The rest of the states lies in shells that aren't named, such as most elements' outer s, or in no orbital, as between the atoms. Most metals' empty p shells aren't projected on, so their neighbours' counts and shares take in part of that weight.", "These states are calculated without spin–orbit coupling, which would split Ta 5d and W 5d.", "The remaining notes are on the crystal's structure and ground state.", "r²SCAN puts the magnetic metals Cr, Fe and Co too low in energy beside many of their compounds, so one that has been made can seem unstable, most of all where that element is among its competing phases.", "r²SCAN can give a metal moments that are too large, or that the real one lacks, and can choose the wrong order."], "caution": "The crystal's structure or ground state is in some doubt; see the notes after the results.", "values": {"filled_shells": {"Ta 5d": {"electrons_per_atom": 4.0, "centre_eV": -2.01, "lower_mark_eV": -4.1, "upper_mark_eV": -0.4}, "W 5d": {"electrons_per_atom": 5.1, "centre_eV": -2.1, "lower_mark_eV": -4.1, "upper_mark_eV": -0.5}, "Fe 3d": {"electrons_per_atom": 6.8, "centre_eV": -1.89, "lower_mark_eV": -3.5, "upper_mark_eV": -0.6}}, "states_at_the_fermi_level_per_eV_per_atom": 0.71, "mean_states_per_eV_per_atom_in_ranges_from_the_fermi_level": {"−1.5 to 0 eV": 1.3, "−0.3 to 0 eV": 0.96, "0 to 0.3 eV": 0.62, "0 to 1.5 eV": 0.57}, "shares_at_the_fermi_level_percent": {"Ta 5d": 63, "Fe 3d": 11, "W 5d": 9, "the rest": 17}, "states_at_the_fermi_level_per_eV_per_atom_of_its_element": {"Ta 5d": 0.6, "W 5d": 0.5, "Fe 3d": 0.6}}, "structure": {"cell": {"a": 4.521, "c": 13.215}, "sites": [["Ta", "4e", 0, 0, 0.2487], ["Ta", "8g", 0, 0.5, 0.1182], ["W", "2a", 0, 0, 0], ["Fe", "2b", 0, 0, 0.5]], "relaxed_in": "r²SCAN", "starting_structure": "a guess, made by putting other elements into a known structure and scaling its cell"}, "ground_state": {"method": "r²SCAN", "program": "our DFT code", "energy_above_hull_meV_per_atom": 44, "magnetic_order": "antiferromagnetic", "kind_of_order_is_decided_in_this_method": false}, "notes_on_the_results": {"notes": ["Within 1.5 eV of the Fermi level the density of states, per eV and atom and averaged over about 0.1 eV, is highest (1.57) at −0.80 eV. It stays above half of that from −2.43 to −0.03 eV, which reaches beyond those 1.5 eV. Within 1.5 eV of the Fermi level it is lowest (0.31) at +1.30 eV.", "The remaining notes are on the crystal's structure and ground state.", "The magnetic order is undecided, since the lowest states are too close to rank with confidence."]}, "run_times": {"this_property": ["Our DFT code, r²SCAN single point with density of states (16 atoms, 6×6×6 k-mesh, 1,584-point k-mesh for the density of states, spin-polarised): 77 s on 16 vCPUs (AMD EPYC)."]}}